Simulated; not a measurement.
{"formula": "Cs2BaTa2O7", "space_group": "I4/mmm", "property": "band gap", "method": {"name": "HSE06, without phonons or spin–orbit coupling, but for the values that name the coupling", "program": "dft", "known_error": "In our tests on 25 oxides of early transition metals to which it gave 2 to 4 eV, HSE06 missed the measured gap, mostly an edge of absorption, by 0.4 eV on average, and was usually too wide."}, "notes": ["The change that spin–orbit coupling makes to the gap is from HSE06 made self-consistent with it.", "Coordinates of k are in the reciprocal axes of the conventional cell."], "structure": {"cell": {"a": 4.05, "c": 24.194}, "sites": [["Cs", "4e", 0, 0, 0.1914], ["Ba", "2a", 0, 0, 0], ["Ta", "4e", 0, 0, 0.4113], ["O", "2b", 0, 0, 0.5], ["O", "4e", 0, 0, 0.3351], ["O", "8g", 0, 0.5, 0.0824]], "relaxed_in": "r²SCAN", "starting_structure": "a calculated one from the Alexandria database"}, "values": {"band_gap_eV": 3.56, "gap_type": "indirect", "valence_top_at": "zone-boundary point k = (0.5, 0.5, 0)", "conduction_bottom_at": "Γ", "least_direct_gap_eV": 3.97, "least_direct_gap_at": "zone-boundary point k = (0, 0, 1)", "band_gap_with_spin_orbit_eV": 3.55, "least_direct_gap_with_spin_orbit_eV": 3.89}, "ground_state": {"method": "r²SCAN", "program": "dft", "energy_above_hull_meV_per_atom": 0, "band_gap_eV": 2.58, "band_gap_with_spin_orbit_eV": 2.57, "magnetic_order": "none"}, "run_times": {"this_property": ["HSE06 single point with band energies, 2 runs (12 atoms): 9 s (25 k-points, bands at 2 k-points) and 13 s (49 k-points, bands at 4 k-points) on 16 vCPUs.", "HSE06+SOC single point with band energies (12 atoms, 25 k-points, bands at 2 k-points): 34 s on 16 vCPUs (AMD EPYC).", "Together these used 15 vCPU-minutes."]}}